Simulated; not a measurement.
{"formula": "Ti6PdSn2", "space_group": "P-62m", "property": "Mössbauer parameters", "of": {"nucleus": "119Sn"}, "method": {"name": "r²SCAN", "program": "dft", "known_error": "In our tests its isomer shifts missed 27 measured ones by 0.12 mm/s on average, and its splittings were typically a quarter off, and too large for tin(II)."}, "notes": ["The parameters are for atoms at rest. Velocities are for the γ ray of 23.87 keV. The splitting has the sign of eQVzz, for the excited level's tabulated quadrupole moment Q of −132 mb (Stone, IAEA, INDC(NDS)-0833, 2021).", "The hyperfine field rests on the calculated magnetic order, leaves out its orbital and dipolar parts, and isn't given as a value. At Sb in Pd₂MnSb it was 15% too large (Phys. Rev. C 13, OSTI 7362589).", "The isomer shift is against CaSnO₃ or SnO₂, from the density at the nucleus by a straight line that is fitted to the measured shifts of 27 sites. How well it ranks similar crystals hasn't been tested.", "Spin–orbit coupling is left out, which can move the gradients at and beside Sn. In our tests it moved some heavy elements' by next to nothing, and Bi's in Bi₂Se₃ by over half.", "The gradients are those of the magnetic state, whose order, uneven filling of the orbitals or slight distortion can give a site a gradient or an asymmetry that the structure's symmetry forbids.", "The remaining notes are on the crystal's structure and ground state.", "r²SCAN can give a metal moments that are too large, or that the real one lacks, and can choose the wrong order."], "caution": "The crystal's structure or ground state is in some doubt; see the notes after the results.", "values": {"sites": {"Sn": {"isomer_shift_mm_per_s": 1.72, "quadrupole_splitting_mm_per_s": -1.42, "Vzz_1e21_V_per_m2": 17.1, "asymmetry": 0.04, "Vzz_axis": "along c", "contact_hyperfine_field_T": null}}}, "structure": {"cell": {"a": 7.559, "c": 3.315}, "sites": [["Ti", "3f", 0.3918, 0, 0], ["Ti", "3g", 0.7427, 0, 0.5], ["Pd", "1a", 0, 0, 0], ["Sn", "2d", "1/3", "2/3", 0.5]], "relaxed_in": "r²SCAN", "starting_structure": "a calculated one from the Alexandria database"}, "ground_state": {"method": "r²SCAN", "program": "dft", "energy_above_hull_meV_per_atom": 63, "magnetic_order": "antiferromagnetic"}, "notes_on_the_results": {"notes": ["At Sn the calculation gives a contact hyperfine field of zero.", "By Löwdin's projections, Sn's valence shell holds 1.40 s and 3.32 p electrons, of which the p orbital along the axis of Vzz holds 0.95 electrons, and the two across it 1.18 each on average. These counts move charge from anions to cations, so they compare only between sites with like neighbours, and to about 0.03 electron. In our tests such counts followed large changes of a gradient, but not always those of about 10%. In a few test crystals an s electron was worth about +3.6 mm/s of shift, and a p electron −0.4.", "The remaining notes are on the crystal's structure and ground state.", "In its magnetic order, a distortion strains the crystal by up to 0.2%, which is averaged out in the structure that is given."]}, "run_times": {"this_property": ["r²SCAN single point with electric field gradients, 2 runs (18 atoms, spin-polarised): 2.4 min (300 k-points) and 3.5 min (640 k-points) on 16 vCPUs (Intel Xeon).", "r²SCAN single point (18 atoms, 392 k-points, spin-polarised): 3.0 min on 16 vCPUs (Intel Xeon).", "Together these used 2.4 vCPU-hours."]}}